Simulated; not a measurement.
{"material": "amorphous Ti₀.₉Zr₀.₁O₂ on monolayer MoS₂", "family": "amorphous insulators on monolayer channels", "design": {"channel": "MoS2", "host": "Ti", "guest": "Zr", "share": 0.1, "nitrogen": 0}, "what": "one periodic stack of amorphous Ti₀.₉Zr₀.₁O₂ and monolayer MoS₂, with two interfaces", "formula": "Mo12Ti34Zr4H8O80S24", "method": "A stack is periodic, with one perfect trigonal prismatic sheet of 12 formula units between the two faces of a film of the insulator. The film was melted and quenched alone by the learned potential PET-MAD, with every mass set to 25 u, and four hydrogens on each face, which extra anions balance (two H₂O in an oxide). Restraints kept it within 21 Å, the anions apart, and each hydrogen on an anion near its face. That potential, with D3's dispersion, laid the sheet on the film and set the stack's height. Then r²SCAN+rVV10 relaxed its atoms for up to about eight steps at Γ, and r²SCAN at one other k-point lined up the sheet and the film's middle by the potentials at their atoms. The insulator's edges are medians over 6 cells of the glass alone, which PET-MAD quenched and r²SCAN relaxed. They are from PBE0 with 1/ε∞ of exact exchange, in one snapshot of PET-MAD's zero-point and 300 K vibrations. The sheet is cut from the 2H crystal, as r²SCAN+rVV10 relaxes that. Its edges are the free sheet's in HSE06, each moved as spin–orbit coupling moves r²SCAN's. The code is our DFT code, but for the crystal, the spin–orbit shifts and the glass's ε∞, which are VASP's.", "check_against_measurements": {"summary": "This method failed its check, against 20 barriers for holes by photoemission on MoS₂ and WS₂ of one or more layers. A change of insulator was 1.31 eV off (root mean square), where 0.5 was allowed and predicting no change gives 1.28. The values were 1.0 eV off, and the worst, one each of TiO₂ and ZnO, 2.5 eV. Three changes of channel on silica were 0.95 eV off, against 0.57. Six conduction edges by internal photoemission were from 0.4 eV too low to 1.4 eV too high. These figures are from before hydrogen was tethered to the anions in the melt. The channel's gap, which the barrier for electrons subtracts, is unchecked, as are the density, the permittivity and the bonds.", "properties": {}}, "caveats": ["The barriers rest on the dipoles of the film's faces, which the potential and the assumed amount of hydrogen set, and the standard errors leave that out. The potential feels no long-range field, and nothing keeps a film unpolarised. So a stack's barriers are for the film's middle, between faces whose own can differ by 2 eV. An insulator that is grown on a sheet may meet it quite differently, and its screening of the sheet's gap isn't included.", "A stack has a gap if r²SCAN gives it over 0.3 eV at its one k-point. The others are averaged in, and the mean is unsound if they are the majority.", "By our own rule, a cell is partly crystallised if its cations' strongest Bragg peak is over half a perfect crystal's. Glassy ones have 0.15 to 0.4 of it, and some lie between.", "The hybrid's gaps of these glasses can miss those of real films by about 2 eV either way. Silica's is 9.9 eV against a measured 8.9 (Afanas'ev and Stesmans, 2000).", "The quick quench leaves defects in some films, such as molecules of water, or silicon with under four anions."], "against_photoemission": "This very pair wasn't compared. In the check's TiO₂ on monolayer MoS₂, the barrier for holes is within 0.1 eV of one group's measured value. In the check's TiO₂ on multilayer MoS₂, the barrier for holes is 2.49 eV above one group's measured value. Those two groups' measurements conflict by about 2.5 eV, once the calculated change with thickness is allowed for. This design may miss by another amount.", "this_stack": {"electron_barrier_ev": 0.785, "hole_barrier_ev": 1.962, "r2scan_gap_at_one_k_point_ev": 1.832}, "mean_of_all_stacks": {"electron_barrier_ev": 0.521, "hole_barrier_ev": 2.227, "percent_with_a_gap": 100.0}, "partly_crystallised": false, "strongest_bragg_peak_of_the_cations": 0.398, "closest_pair_across_without_hydrogen": {"atoms": "S–O", "angstrom": 2.87}, "hydrogens_on_no_anion": 0, "oxygens_with_two_or_more_hydrogens": 1, "quench_ps": 14.7, "structure_from_learned_potential": {"lattice_angstrom": [[11.0, 0.0, 0.0], [-5.5, 9.526, 0.0], [0.0, 0.0, 23.228]], "sites_fractional": [["Mo", 0.1758, 0.6697, 0.0502], ["S", 0.8446, 0.3383, 0.9831], ["S", 0.843, 0.337, 0.1171], ["Mo", 0.3427, 0.0025, 0.0483], ["S", 0.0092, 0.6689, 0.9835], ["S", 0.01, 0.6709, 0.1173], ["Mo", 0.1765, 0.171, 0.0495], ["S", 0.8428, 0.8369, 0.9829], ["S", 0.8435, 0.8378, 0.1169], ["Mo", 0.3435, 0.5054, 0.0509], ["S", 0.0098, 0.1709, 0.9829], ["S", 0.0101, 0.1702, 0.1169], ["Mo", 0.5101, 0.8368, 0.0498], ["S", 0.1768, 0.5038, 0.9836], ["S", 0.1757, 0.5041, 0.1175], ["Mo", 0.5103, 0.3379, 0.0498], ["S", 0.1749, 0.0031, 0.9823], ["S", 0.1786, 0.0048, 0.1153], ["Mo", 0.6764, 0.6713, 0.05], ["S", 0.3436, 0.3405, 0.9838], ["S", 0.343, 0.3372, 0.117], ["Mo", 0.8433, 0.0035, 0.0499], ["S", 0.5095, 0.6702, 0.9832], ["S", 0.5107, 0.6723, 0.1173], ["Mo", 0.6784, 0.1701, 0.0496], ["S", 0.3424, 0.8349, 0.9825], ["S", 0.3433, 0.8381, 0.1163], ["Mo", 0.8436, 0.5038, 0.0504], ["S", 0.5121, 0.1714, 0.9829], ["S", 0.5094, 0.1679, 0.1151], ["Mo", 0.0092, 0.8361, 0.0498], ["S", 0.6773, 0.5048, 0.9832], ["S", 0.6768, 0.5051, 0.1167], ["Mo", 0.01, 0.3373, 0.0503], ["S", 0.6771, 0.0028, 0.9828], ["S", 0.6771, 0.0039, 0.1171], ["O", 0.2665, 0.3873, 0.6985], ["O", 0.2029, 0.1433, 0.3477], ["O", 0.4826, 0.053, 0.6049], ["O", 0.8528, 0.179, 0.4366], ["O", 0.5279, 0.3029, 0.2265], ["Ti", 0.1274, 0.0763, 0.5063], ["Ti", 0.6689, 0.833, 0.3588], ["O", 0.188, 0.7849, 0.4513], ["O", 0.3961, 0.2082, 0.7433], ["O", 0.2853, 0.4272, 0.3678], ["O", 0.9354, 0.2583, 0.6918], ["O", 0.132, 0.2343, 0.4641], ["O", 0.0922, 0.3371, 0.6067], ["Ti", 0.842, 0.7892, 0.4571], ["O", 0.4267, 0.301, 0.6312], ["O", 0.2262, 0.9182, 0.3475], ["O", 0.9227, 0.0813, 0.784], ["Ti", 0.6459, 0.7424, 0.6388], ["Ti", 0.267, 0.273, 0.4053], ["Ti", 0.7711, 0.8992, 0.7762], ["O", 0.2308, 0.9671, 0.5465], ["O", 0.7374, 0.2132, 0.2562], ["O", 0.9712, 0.9091, 0.5094], ["O", 0.9567, 0.0925, 0.2929], ["O", 0.667, 0.7413, 0.7236], ["Ti", 0.6076, 0.4538, 0.6455], ["O", 0.0424, 0.76, 0.8579], ["O", 0.1975, 0.242, 0.7975], ["Zr", 0.0362, 0.9475, 0.3167], ["O", 0.7726, 0.5765, 0.8125], ["O", 0.4764, 0.4985, 0.5239], ["Ti", 0.8302, 0.1751, 0.3105], ["O", 0.0681, 0.4345, 0.451], ["Ti", 0.1046, 0.7401, 0.3807], ["O", 0.0163, 0.6373, 0.7399], ["O", 0.494, 0.5612, 0.6381], ["Ti", 0.9444, 0.7077, 0.7928], ["O", 0.9925, 0.7351, 0.3076], ["Ti", 0.4403, 0.6486, 0.5238], ["O", 0.5169, 0.0691, 0.7335], ["O", 0.7442, 0.1057, 0.6137], ["Ti", 0.3759, 0.139, 0.5825], ["O", 0.0312, 0.6265, 0.5386], ["O", 0.4747, 0.1821, 0.3241], ["O", 0.4999, 0.2377, 0.531], ["O", 0.0017, 0.7781, 0.6295], ["O", 0.7963, 0.3512, 0.7579], ["O", 0.9379, 0.8513, 0.7476], ["O", 0.4506, 0.3281, 0.4212], ["Ti", 0.3557, 0.0777, 0.3842], ["O", 0.6172, 0.4654, 0.7234], ["O", 0.5433, 0.8533, 0.655], ["Ti", 0.3247, 0.0155, 0.7416], ["O", 0.7, 0.0031, 0.3403], ["Zr", 0.6995, 0.2532, 0.5719], ["O", 0.0648, 0.1179, 0.6786], ["Zr", 0.6078, 0.4485, 0.4794], ["O", 0.3014, 0.8323, 0.7224], ["Ti", 0.0794, 0.5042, 0.5931], ["O", 0.6395, 0.9488, 0.7763], ["O", 0.1623, 0.5574, 0.6795], ["O", 0.7145, 0.7697, 0.8303], ["Ti", 0.2192, 0.802, 0.5284], ["Ti", 0.0596, 0.2204, 0.7461], ["Ti", 0.9563, 0.425, 0.7179], ["O", 0.6523, 0.301, 0.6581], ["O", 0.7983, 0.8011, 0.3204], ["O", 0.791, 0.6478, 0.5129], ["Ti", 0.4912, 0.868, 0.728], ["Ti", 0.3265, 0.6027, 0.3783], ["Ti", 0.9732, 0.427, 0.3874], ["O", 0.2618, 0.9708, 0.8151], ["O", 0.4856, 0.714, 0.3391], ["O", 0.9973, 0.337, 0.3272], ["Ti", 0.8803, 0.626, 0.5771], ["O", 0.7027, 0.6009, 0.4126], ["Ti", 0.9796, 0.2617, 0.4915], ["Ti", 0.6707, 0.1627, 0.4412], ["O", 0.1044, 0.9678, 0.2378], ["O", 0.2109, 0.7281, 0.6077], ["O", 0.1891, 0.9568, 0.6834], ["Ti", 0.8174, 0.6347, 0.3445], ["O", 0.7178, 0.4812, 0.3012], ["O", 0.5737, 0.3004, 0.8191], ["O", 0.2287, 0.1909, 0.5679], ["O", 0.8424, 0.9279, 0.6408], ["O", 0.7085, 0.4476, 0.5719], ["O", 0.9398, 0.5074, 0.6389], ["O", 0.9118, 0.346, 0.5483], ["O", 0.922, 0.5648, 0.391], ["Ti", 0.6292, 0.6034, 0.7839], ["O", 0.489, 0.0517, 0.4176], ["O", 0.4102, 0.6873, 0.7576], ["Ti", 0.6109, 0.27, 0.738], ["O", 0.3393, 0.1912, 0.8789], ["Ti", 0.6475, 0.2917, 0.2983], ["O", 0.974, 0.8259, 0.4013], ["O", 0.7474, 0.649, 0.6306], ["Ti", 0.557, 0.9432, 0.5777], ["O", 0.6083, 0.7909, 0.562], ["O", 0.7117, 0.3287, 0.4713], ["Ti", 0.9952, 0.9217, 0.6749], ["Ti", 0.3763, 0.2937, 0.8108], ["Ti", 0.2586, 0.5253, 0.7353], ["O", 0.2445, 0.0873, 0.4474], ["O", 0.2784, 0.5484, 0.5652], ["O", 0.3954, 0.6497, 0.4501], ["O", 0.6447, 0.0802, 0.5154], ["O", 0.4609, 0.4862, 0.8153], ["O", 0.7271, 0.8552, 0.434], ["O", 0.753, 0.2731, 0.3623], ["Zr", 0.2981, 0.3859, 0.6099], ["Ti", 0.9224, 0.1353, 0.622], ["O", 0.4019, 0.8235, 0.5326], ["O", 0.0872, 0.4132, 0.7729], ["Ti", 0.1407, 0.7466, 0.6736], ["O", 0.9583, 0.12, 0.5463], ["O", 0.1622, 0.6103, 0.3604], ["H", 0.046, 0.179, 0.2899], ["H", 0.1268, 0.8985, 0.2247], ["H", 0.5581, 0.3873, 0.204], ["H", 0.4312, 0.2663, 0.2378], ["H", 0.6585, 0.3787, 0.8346], ["H", 0.1392, 0.8364, 0.8504], ["H", 0.4258, 0.2002, 0.8935], ["H", 0.2804, 0.0447, 0.8444]]}, "structure_after_r2scan": {"lattice_angstrom": [[11.0, 0.0, 0.0], [-5.5, 9.526, 0.0], [0.0, 0.0, 23.228]], "sites_fractional": [["Mo", 0.16, 0.6424, 0.0419], ["S", 0.8285, 0.3104, 0.9744], ["S", 0.827, 0.3077, 0.1092], ["Mo", 0.3268, 0.9753, 0.0404], ["S", 0.9916, 0.64, 0.9756], ["S", 0.994, 0.6426, 0.1097], ["Mo", 0.1608, 0.1431, 0.0415], ["S", 0.8277, 0.8091, 0.9741], ["S", 0.8274, 0.81, 0.1089], ["Mo", 0.3278, 0.4776, 0.0425], ["S", 0.9948, 0.1434, 0.9741], ["S", 0.9942, 0.1424, 0.1088], ["Mo", 0.4945, 0.81, 0.0412], ["S", 0.1611, 0.4766, 0.9747], ["S", 0.1601, 0.4763, 0.1094], ["Mo", 0.4935, 0.3093, 0.0416], ["S", 0.1583, 0.9748, 0.9741], ["S", 0.1617, 0.9758, 0.1077], ["Mo", 0.6607, 0.6438, 0.0415], ["S", 0.3274, 0.3127, 0.9755], ["S", 0.3272, 0.3092, 0.1094], ["Mo", 0.8279, 0.9762, 0.0413], ["S", 0.4938, 0.6429, 0.9743], ["S", 0.4951, 0.645, 0.1091], ["Mo", 0.6615, 0.1425, 0.0411], ["S", 0.3263, 0.8077, 0.9738], ["S", 0.3277, 0.8104, 0.1083], ["Mo", 0.8272, 0.4751, 0.0426], ["S", 0.495, 0.1434, 0.974], ["S", 0.4933, 0.1404, 0.1076], ["Mo", 0.9932, 0.8082, 0.0418], ["S", 0.6612, 0.4762, 0.9747], ["S", 0.66, 0.4768, 0.1086], ["Mo", 0.9944, 0.3095, 0.0417], ["S", 0.6615, 0.976, 0.9737], ["S", 0.6613, 0.9764, 0.1086], ["O", 0.2645, 0.4046, 0.6938], ["O", 0.2093, 0.1472, 0.3506], ["O", 0.4795, 0.0565, 0.6114], ["O", 0.8527, 0.203, 0.4471], ["O", 0.5418, 0.2979, 0.2239], ["Ti", 0.1354, 0.0769, 0.5079], ["Ti", 0.6783, 0.8347, 0.3587], ["O", 0.1885, 0.7873, 0.4507], ["O", 0.404, 0.2255, 0.7484], ["O", 0.2681, 0.4215, 0.3688], ["O", 0.9506, 0.2854, 0.6895], ["O", 0.1305, 0.2346, 0.4695], ["O", 0.0983, 0.3466, 0.5949], ["Ti", 0.8463, 0.791, 0.4581], ["O", 0.4325, 0.3113, 0.6342], ["O", 0.2235, 0.9211, 0.3459], ["O", 0.9418, 0.104, 0.783], ["Ti", 0.6494, 0.7508, 0.645], ["Ti", 0.2643, 0.2785, 0.409], ["Ti", 0.7882, 0.9179, 0.7765], ["O", 0.2367, 0.9752, 0.5458], ["O", 0.7495, 0.2234, 0.2602], ["O", 0.9756, 0.9137, 0.5106], ["O", 0.9643, 0.1027, 0.3044], ["O", 0.6768, 0.7497, 0.7293], ["Ti", 0.6132, 0.4652, 0.6522], ["O", 0.0845, 0.7339, 0.8604], ["O", 0.2225, 0.2942, 0.7958], ["Zr", 0.0398, 0.9481, 0.319], ["O", 0.8213, 0.6216, 0.8147], ["O", 0.4721, 0.5029, 0.5333], ["Ti", 0.8305, 0.1774, 0.3164], ["O", 0.0669, 0.4414, 0.4613], ["Ti", 0.1133, 0.7331, 0.3767], ["O", 0.0301, 0.6586, 0.7385], ["O", 0.5015, 0.5707, 0.6457], ["Ti", 0.997, 0.7501, 0.7966], ["O", 0.9962, 0.7322, 0.3097], ["Ti", 0.4444, 0.6621, 0.5264], ["O", 0.5178, 0.0812, 0.7418], ["O", 0.7386, 0.1088, 0.6213], ["Ti", 0.3745, 0.1427, 0.5884], ["O", 0.0311, 0.632, 0.5397], ["O", 0.4713, 0.1844, 0.3248], ["O", 0.5034, 0.2419, 0.5365], ["O", 0.0083, 0.7939, 0.6295], ["O", 0.8069, 0.3651, 0.7633], ["O", 0.9541, 0.8737, 0.7455], ["O", 0.4476, 0.3494, 0.4286], ["Ti", 0.3476, 0.0776, 0.3824], ["O", 0.63, 0.4772, 0.731], ["O", 0.5441, 0.8583, 0.6603], ["Ti", 0.3246, 0.0326, 0.7364], ["O", 0.6976, 0.0007, 0.3402], ["Zr", 0.6952, 0.2587, 0.5813], ["O", 0.0713, 0.1377, 0.6773], ["Zr", 0.6067, 0.4547, 0.486], ["O", 0.3065, 0.8518, 0.7202], ["Ti", 0.082, 0.5181, 0.593], ["O", 0.6552, 0.9666, 0.7753], ["O", 0.1679, 0.5758, 0.6772], ["O", 0.7391, 0.7995, 0.8338], ["Ti", 0.2261, 0.8107, 0.5256], ["Ti", 0.0733, 0.2456, 0.7444], ["Ti", 0.9626, 0.447, 0.7199], ["O", 0.6575, 0.3104, 0.6655], ["O", 0.8055, 0.8008, 0.3208], ["O", 0.7881, 0.6537, 0.5177], ["Ti", 0.4973, 0.8845, 0.7326], ["Ti", 0.3404, 0.6059, 0.378], ["Ti", 0.9321, 0.3949, 0.4063], ["O", 0.2009, 0.96, 0.7988], ["O", 0.5027, 0.6994, 0.3387], ["O", 0.9872, 0.3418, 0.344], ["Ti", 0.8817, 0.6347, 0.5807], ["O", 0.7125, 0.6032, 0.4168], ["Ti", 0.9878, 0.2723, 0.5036], ["Ti", 0.6573, 0.1658, 0.4482], ["O", 0.0942, 0.9666, 0.2389], ["O", 0.2166, 0.7413, 0.6053], ["O", 0.2098, 0.9881, 0.673], ["Ti", 0.823, 0.6344, 0.3481], ["O", 0.7183, 0.4783, 0.3066], ["O", 0.581, 0.3072, 0.827], ["O", 0.2308, 0.1952, 0.5704], ["O", 0.8438, 0.9389, 0.6468], ["O", 0.7081, 0.455, 0.5779], ["O", 0.9461, 0.5274, 0.6406], ["O", 0.9015, 0.3509, 0.5562], ["O", 0.9338, 0.5632, 0.3915], ["Ti", 0.6618, 0.6248, 0.7912], ["O", 0.481, 0.0568, 0.4223], ["O", 0.4113, 0.7039, 0.7616], ["Ti", 0.6204, 0.2832, 0.7461], ["O", 0.3169, 0.1679, 0.8692], ["Ti", 0.6463, 0.2902, 0.3002], ["O", 0.9757, 0.8269, 0.4022], ["O", 0.7531, 0.6575, 0.6362], ["Ti", 0.5598, 0.9499, 0.5828], ["O", 0.6106, 0.799, 0.5677], ["O", 0.7138, 0.3438, 0.4701], ["Ti", 0.0043, 0.941, 0.6737], ["Ti", 0.3887, 0.3143, 0.8147], ["Ti", 0.2641, 0.5442, 0.7333], ["O", 0.2493, 0.093, 0.4486], ["O", 0.2876, 0.5682, 0.5691], ["O", 0.4035, 0.6523, 0.4514], ["O", 0.642, 0.0892, 0.5223], ["O", 0.4996, 0.5065, 0.8268], ["O", 0.7342, 0.8592, 0.4343], ["O", 0.7329, 0.2549, 0.3672], ["Zr", 0.3082, 0.398, 0.6066], ["Ti", 0.922, 0.1466, 0.6253], ["O", 0.4105, 0.8347, 0.5325], ["O", 0.0945, 0.437, 0.772], ["Ti", 0.1484, 0.7628, 0.6706], ["O", 0.9414, 0.1132, 0.5509], ["O", 0.2128, 0.6543, 0.3537], ["H", 0.0553, 0.1882, 0.3047], ["H", 0.1099, 0.9015, 0.2171], ["H", 0.5806, 0.3763, 0.1972], ["H", 0.4437, 0.2668, 0.2299], ["H", 0.6618, 0.3745, 0.8486], ["H", 0.1807, 0.8094, 0.8638], ["H", 0.3912, 0.158, 0.8872], ["H", 0.2258, 0.0295, 0.8313]]}, "definitions": "The barrier for holes is the channel's valence edge less the insulator's, and that for electrons is the insulator's conduction edge less the channel's. By our own rule, the glass's valence edge passes over one filled level for every 20 anions, which in oxides usually puts it 0.2 to 0.7 eV under the highest, and with nitrogen can put it further. Its conduction edge passes over up to as many empty levels that are spread over fewer than ten atoms.", "run_times": ["r²SCAN and HSE06 on the channel in our DFT code, 2 runs (3 to 12 atoms): 8 to 30 s each on 16 vCPUs (AMD EPYC, Intel Xeon).", "melt, quench and vibrations of the glass with PET-MAD, 6 runs (102 atoms): 1,871 to 3,181 s each on 4 vCPUs (AMD EPYC).", "r²SCAN relaxation of the glass in our DFT code, 6 runs (102 atoms): 281 to 571 s each on 16 vCPUs (AMD EPYC, Intel Xeon).", "levels of the glass in our DFT code, once with HSE06 and twice with dielectric-dependent PBE0, 6 runs (102 atoms): 290 to 470 s each on 16 vCPUs (AMD EPYC, Intel Xeon).", "melt and quench of the film with PET-MAD, 16 runs (126 atoms): 878 to 4,429 s each on 4 vCPUs (AMD EPYC, Intel Xeon).", "relaxation of the sheet on the film with PET-MAD and D3, 16 runs (162 atoms): 410 to 1,611 s each on 4 vCPUs (AMD EPYC, Intel Xeon).", "r²SCAN+rVV10 relaxation of the stack in our DFT code, 15 runs (162 atoms): 62 to 128 s each on 16 vCPUs (AMD EPYC, Intel Xeon).", "r²SCAN+rVV10 relaxation of the stack in our DFT code, with no result as it stopped with an error, 2 runs: 146 to 153 s each on 16 vCPUs (AMD EPYC)."]}